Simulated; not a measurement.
{"formula": "YNiBi", "space_group": "P6_3mc", "property": "relaxed structure and formation energy", "method": {"name": "r²SCAN", "program": "dft", "known_error": "On compounds other than oxides and halides in our tests, it missed measured formation enthalpies by 0.06 eV per atom and volumes by 1.6% on average. Its competing phases and elements may have used any of our builds. Put on one zero, their energies agreed within 0.13 meV per atom in nine of ten, but about one magnetic run in fifty ended in another state."}, "notes": ["A learned potential took the relaxation's first steps, and DFT finished it. No distortion of lower symmetry was looked for, except any that an order of spins or orbitals brings, so the crystal may be unstable against one.", "The values with spin–orbit coupling rest on a further run, with no atom moved. All the others leave it out. In our tests on four compounds of Pb, formation energies lay 0.12 eV per atom below measured enthalpies on average without the coupling, and 0.03 below with it.", "The hull is built from a list of measured and predicted phases of these elements, in the same method. Most of those were relaxed by a learned potential and then loosely by DFT, which in a few left the potential's cell as it was.", "In our tests the cohesive energies of 22 transition metals missed by 0.4 eV per atom on average, and a compound carries its elements' errors in proportion.", "Without spin–orbit coupling, which lowers free atoms of Tl, Pb, Bi and Po, the cohesive energy is too high.", "The formation energy is relative to hcp Y (ferromagnetic in r²SCAN, unlike the real metal; the moments lower that metal by about 40 meV per Y atom), ferromagnetic fcc Ni and rhombohedral Bi."], "values": {"formation_energy_eV_per_atom": -0.656, "energy_above_hull_meV_per_atom": 99, "cohesive_energy_eV_per_atom": 4.34, "band_gap_eV": 0.0, "states_at_fermi_level_per_eV_per_atom": null, "unenhanced_sommerfeld_coefficient_mJ_per_K2_per_mol_of_atoms": null, "density_g_per_cm3": 9.06, "volume_Å3_per_atom": 21.78, "magnetic_order": "none", "formation_energy_with_spin_orbit_eV_per_atom": -0.62, "band_gap_with_spin_orbit_eV": 0.0, "states_at_fermi_level_with_spin_orbit_per_eV_per_atom": null, "dimensions_of_bonding": 3, "is_polar": true, "nearest_neighbours_Å": {"Ni–Bi": 2.73, "Y–Ni": 2.81}, "neighbours": {"Y": "3 Ni at 2.81 Å and 6 Bi (3 at 3.15 and 3 at 3.24 Å)", "Ni": "4 Bi (3 at 2.73 and 1 at 2.88 Å) and 3 Y at 2.81 Å", "Bi": "4 Ni (3 at 2.73 and 1 at 2.88 Å) and 6 Y (3 at 3.15 and 3 at 3.24 Å)"}, "shortest_distances_of_other_pairs_Å": {"Y–Y": 3.74}, "lowest_mixture_of_other_formulas": [{"formula": "YBi", "space_group": "Fm-3m", "share_of_atoms": 0.667, "formation_energy_eV_per_atom": -1.128, "structure_is_from": "the Materials Project"}, {"formula": "Ni", "share_of_atoms": 0.333}], "energy_above_that_mixture_meV_per_atom": 96}, "structure": {"cell": {"a": 4.492, "c": 7.476}, "sites": [["Y", "2a", 0, 0, 0], ["Ni", "2b", "1/3", "2/3", 0.1462], ["Bi", "2b", "1/3", "2/3", 0.7606]], "relaxed_in": "r²SCAN", "before_relaxation": {"source": "a calculated one from the Open Quantum Materials Database", "space_group": "P6_3mc", "cell": {"a": 4.521, "c": 7.422}, "sites": [["Y", "2a", 0, 0, 0], ["Ni", "2b", "1/3", "2/3", 0.1509], ["Bi", "2b", "1/3", "2/3", 0.7613]]}}, "notes_on_the_results": {"notes": ["The crystal lies 99 meV per atom above another structure of this formula, one from the Materials Project in space group F-43m. That structure has a formation energy of −0.755 eV per atom and 22.3 Å³ per atom, and is listed with 3 atoms in its primitive cell. On its own mesh of k-points, that structure's gap is 0.3 eV in r²SCAN (a full calculation, which looks between those k-points, may find it up to 1 eV narrower, or closed). The Materials Project or the COD lists a sample in that space group.", "No lower state came from starting with parallel spins.", "It has no gap, as the valence and conduction bands overlap, by at least 0.44 eV.", "With spin–orbit coupling it has no gap, as the valence and conduction bands overlap by at least 0.70 eV. Without it there is none, as they overlap by at least 0.44 eV. The two overlaps come from different k-points, so a change in them needn't all be the coupling's.", "No value is given for the states at the Fermi level or the Sommerfeld coefficient, since the states vary too steeply with energy there for an average to describe them."]}, "run_times": {"relaxation_and_ground_state": ["The learned potential PET-OMat, first guess at the structure, which DFT may not use (6 atoms): 8 s on 4 vCPUs (AMD EPYC).", "r²SCAN single point, 5 runs (6 atoms): from 12 s (75 k-points, spin-polarised) to 33 s (847 k-points) on 4 vCPUs (Intel Xeon), summing to 1.8 min.", "r²SCAN relaxation (6 atoms, 320 k-points, 5 steps): 36 s on 4 vCPUs (Intel Xeon).", "r²SCAN single point with band energies, 2 runs (6 atoms, 486 k-points): 13 s (bands at 17 k-points) and 29 s (bands at 155 k-points) on 4 vCPUs (Intel Xeon).", "r²SCAN single point with band energies (6 atoms, 486 k-points, bands at 470 k-points): 18 s on 16 vCPUs (Intel Xeon).", "r²SCAN single point with density of states (6 atoms, 196 k-points, 1,568-point k-mesh for the density of states): 18 s on 4 vCPUs (Intel Xeon).", "r²SCAN+SOC single point with density of states (6 atoms, 196 k-points, 1,568-point k-mesh for the density of states): 22 s on 16 vCPUs (Intel Xeon).", "r²SCAN+SOC single point with band energies (6 atoms, 196 k-points, bands at 9 k-points): 41 s on 4 vCPUs (Intel Xeon).", "Together these used 27 vCPU-minutes."]}}